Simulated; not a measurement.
{"formula": "LaCoNb2N4", "space_group": "Cmcm", "property": "Bader charges", "method": {"name": "r²SCAN, with Bader's analysis of the density", "program": "our DFT code", "known_error": "In our tests on over 100 crystals, our DFT code's and VASP's mean charges of an element differed by 0.01 e in the median, and by about 0.3 e at most, in perchlorates, where our DFT code's match a calculation with all the electrons."}, "notes": ["Sites are numbered by element in the order of the structure's list, and are given only where an element's atoms differ by 0.05 e or more.", "A Bader charge is not an oxidation state: in a salt it's usually smaller, and in an alloy it also counts how the atoms share the space.", "Our own script averages the atoms' charges, and gives any maximum of the density on a bond between two like atoms of a non-metal or metalloid to those atoms.", "Electrons between the atoms, as in an electride, count as an atom's unless the density has a maximum there.", "The remaining notes are on the crystal's structure and ground state.", "r²SCAN can give a metal moments that are too large, or that the real one lacks, and can choose the wrong order.", "r²SCAN puts the magnetic metals Cr, Fe and Co too low in energy beside many of their compounds, so this crystal's energy above the hull may be too high."], "caution": "The crystal's structure or ground state is in some doubt; see the notes after the results.", "structure": {"cell": {"a": 3.192, "b": 10.873, "c": 10.804}, "sites": [["La", "4c", 0, 0.1042, 0.25], ["Co", "4c", 0, 0.8394, 0.25], ["Nb", "8f", 0, 0.3683, 0.0574], ["N", "4a", 0, 0, 0], ["N", "4c", 0, 0.4373, 0.25], ["N", "8f", 0, 0.2689, 0.6086]], "relaxed_in": "r²SCAN", "starting_structure": "a calculated one from the Alexandria database"}, "values": {"mean_charges_e": {"La": 1.78, "Co": 0.53, "Nb": 2.1, "N": -1.63}, "charges_of_unlike_sites_e": {"N1": -1.71, "N2": -1.55, "N3": -1.63}, "mean_basin_volumes_Å3": {"La": 16.8, "Co": 9.2, "Nb": 10.9, "N": 11.5}}, "ground_state": {"method": "r²SCAN", "program": "our DFT code", "energy_above_hull_meV_per_atom": 87, "magnetic_order": "antiferromagnetic"}, "notes_on_the_results": {"notes": ["The remaining notes are on the crystal's structure and ground state.", "The ground state's bands, in r²SCAN, touch or overlap only slightly, and that functional can close a real gap."]}, "run_times": {"this_property": ["Our DFT code, r²SCAN single point with Bader charges (32 atoms, 288 k-points, spin-polarised): 2.1 min on 16 vCPUs (Intel Xeon)."]}}